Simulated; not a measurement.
{"series": "The resistance of grain boundaries in NiAl (CsCl type): symmetric tilt about [11-2]", "what_changes": "the tilt angle, which is 0° on (1-10). A member keeps its usual name, which may be another description of the same boundary.", "about": "These values are gathered from the members' own records, and the series may have further members that aren't given here. A pair of members is compared in the methods that have both. The methods disagree on it if two put it in opposite orders, each by more than any stated margin, and it's otherwise too close to tell if one is within that margin. Signs are counted likewise. A percentage is null where the mean size is within the margin. Agreement between methods doesn't show that they're right.", "quantities": [{"quantity": "the specific resistance at 300 K, in fΩ m²", "methods_and_checks": ["Landauer transmission from plane-wave DFT, in r²SCAN, PBEsol and LAK (the meta-GGA of Lebeda, Aschebrock and Kümmel), across one flat, ordered boundary that r²SCAN relaxed from potentials' proposals. The resistance leaves out the perfect crystals' ballistic one. We found no usable measurement of the resistance of a boundary or fault in such a compound. On elemental metals' clean boundaries this method missed its lab check, as in earlier studies, since real polycrystals resisted up to several times as much."], "members": [{"member": "Σ75 (7-51)[11-2] symmetric tilt boundary, at 23.1°", "note": "The bicrystal in which it was searched was distorted even in its grains' middles, so thicker grains may have another form.", "r²SCAN": 0.621, "PBEsol": 0.592, "LAK": 0.669}, {"member": "Σ21 (4-21)[11-2] symmetric tilt boundary, at 44.4°", "r²SCAN": 0.62, "PBEsol": 0.596, "LAK": 0.653}, {"member": "Σ31 (7-32)[11-2] symmetric tilt boundary, at 52.2°", "note": "Few or none of the search's random starts led straight to this form, so a lower one may well exist.", "r²SCAN": 0.534, "PBEsol": 0.508, "LAK": 0.576}, {"member": "Σ11 (113)[1-10] symmetric tilt boundary, at 63.0°", "r²SCAN": 0.479, "PBEsol": 0.446, "LAK": 0.531}, {"member": "Σ77 (8-23)[11-2] symmetric tilt boundary, at 72.6°", "r²SCAN": 0.549, "PBEsol": 0.528, "LAK": 0.583}, {"member": "Σ15 (5-12)[11-2] symmetric tilt boundary, at 78.5°", "r²SCAN": 0.546, "PBEsol": 0.531, "LAK": 0.572}, {"member": "Σ59 (7-13)[11-2] symmetric tilt boundary, at 85.1°", "r²SCAN": 0.701, "PBEsol": 0.677, "LAK": 0.737}, {"member": "Σ5 (210)[001] symmetric tilt boundary, at 101.5°", "r²SCAN": 0.816, "PBEsol": 0.782, "LAK": 0.849}, {"member": "Σ33 (714)[11-2] symmetric tilt boundary, at 117.0°", "r²SCAN": 0.679, "PBEsol": 0.657, "LAK": 0.714}, {"member": "Σ35 (513)[11-2] symmetric tilt boundary, at 122.9°", "r²SCAN": 0.744, "PBEsol": 0.715, "LAK": 0.786}, {"member": "Σ7 (321)[-111] symmetric tilt boundary, at 135.6°", "r²SCAN": 0.741, "PBEsol": 0.711, "LAK": 0.793}, {"member": "Σ29 (423)[11-2] symmetric tilt boundary, at 149.6°", "r²SCAN": 0.517, "PBEsol": 0.501, "LAK": 0.546}, {"member": "Σ25 (534)[11-2] symmetric tilt boundary, at 156.9°", "r²SCAN": 0.554, "PBEsol": 0.535, "LAK": 0.582}, {"member": "Σ77 (645)[11-2] symmetric tilt boundary, at 161.4°", "note": "Few or none of the search's random starts led straight to this form, so a lower one may well exist.", "r²SCAN": 0.648, "PBEsol": 0.626, "LAK": 0.683}, {"member": "Σ3 (111)[1-10] symmetric tilt boundary, at 180°", "r²SCAN": 0.7, "PBEsol": 0.681, "LAK": 0.718}], "agreement": {"margin": 0.02, "all methods": {"on_each_member's_sign": {"agree": 15, "disagree": 0}, "on_each_pair's_order": {"agree": 91, "disagree": 0, "too_close_to_tell": 14}}, "PBEsol against r²SCAN": {"on_each_member's_sign": {"agree": 15, "disagree": 0}, "on_each_pair's_order": {"agree": 94, "disagree": 0, "too_close_to_tell": 11}, "mean_difference": -0.0242, "mean_absolute_difference_as_percent_of_the_mean_size": 3.8, "mean_absolute_difference_in_changes_between_members_as_percent_of_their_mean_size": 6.0}, "LAK against r²SCAN": {"on_each_member's_sign": {"agree": 15, "disagree": 0}, "on_each_pair's_order": {"agree": 92, "disagree": 0, "too_close_to_tell": 13}, "mean_difference": 0.0362, "mean_absolute_difference_as_percent_of_the_mean_size": 5.7, "mean_absolute_difference_in_changes_between_members_as_percent_of_their_mean_size": 9.5}}}]}